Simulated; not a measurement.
{"series": "Al on As's site in different crystals", "what_changes": "the host, in order of its band gap", "about": "These values are gathered from the members' own records, and the series may have further members that aren't given here. A pair of members is compared in the methods that have both. The methods disagree on it if two put it in opposite orders, each by more than any stated margin, and it's otherwise too close to tell if one is within that margin. Signs are counted likewise. A percentage is null where the mean size is within the margin. Agreement between methods doesn't show that they're right.", "quantities": [{"quantity": "formation energy from the elements at 0 K, with the Fermi level in mid-gap, in eV", "methods_and_checks": ["The guest comes from its element at 0 K, and any atom that it replaces returns to its own, so no compound limits their chemical potentials. The Fermi level is in the middle of HSE06's gap, and each method has its own lowest charge there. The elements have r²SCAN's structures and magnetic orders in each method, but for weak moments and moves worth under 0.05 eV, and any change that r²SCAN found in a larger supercell is added in each. Unless it's noted otherwise, the r²SCAN and rev-vdW-DF2 values are VASP's, shifted by our DFT code's difference from it on single points in r²SCAN. The HSE06 value comes from the same code and supercells as its levels, with no dispersion forces. The rev-vdW-DF2 value comes from single points in VASP on r²SCAN's structures and spins, at each charge within 0.5 eV of the lowest in r²SCAN. HSE06's and rev-vdW-DF2's formation energies haven't been checked against measurements."], "members": [{"member": "As2Te3 (C2/m)", "r²SCAN+rVV10": -1.21, "HSE06": -1.38, "rev-vdW-DF2": -0.98}, {"member": "As2Se3 (C2/m)", "r²SCAN+rVV10": -2.23, "rev-vdW-DF2": -1.86}, {"member": "As2Se3 (P2_1/c)", "r²SCAN+rVV10": -1.38, "HSE06": -1.48, "rev-vdW-DF2": -1.19}], "agreement": {"margin": 0.1, "all methods": {"on_each_member's_sign": {"agree": 3, "disagree": 0}, "on_each_pair's_order": {"agree": 2, "disagree": 0, "too_close_to_tell": 1}}, "rev-vdW-DF2 against r²SCAN+rVV10": {"on_each_member's_sign": {"agree": 3, "disagree": 0}, "on_each_pair's_order": {"agree": 3, "disagree": 0}, "mean_difference": 0.263, "mean_absolute_difference_as_percent_of_the_mean_size": 16.4, "mean_absolute_difference_in_changes_between_members_as_percent_of_their_mean_size": 17.6}, "HSE06 against r²SCAN+rVV10": {"on_each_member's_sign": {"agree": 2, "disagree": 0}, "on_each_pair's_order": {"agree": 0, "disagree": 0, "too_close_to_tell": 1}, "mean_difference": -0.135, "mean_absolute_difference_as_percent_of_the_mean_size": 10.4, "mean_absolute_difference_in_changes_between_members_as_percent_of_their_mean_size": 41.2}}}]}